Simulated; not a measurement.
{"series": "Si on Ta's site in different crystals", "what_changes": "the host, in order of its band gap", "about": "These values are gathered from the members' own records, and the series may have further members that aren't given here. A pair of members is compared in the methods that have both. The methods disagree on it if two put it in opposite orders, each by more than any stated margin, and it's otherwise too close to tell if one is within that margin. Signs are counted likewise. A percentage is null where the mean size is within the margin. Agreement between methods doesn't show that they're right.", "quantities": [{"quantity": "the donor level, at which it stops being positive, in eV below the conduction-band bottom", "methods_and_checks": ["Each member is one guest atom in a supercell at one k-point, corrected for the cell's size, and usually by a larger cell in r²SCAN, which in narrow gaps has four. With VASP its structures were searched for in PBEsol and relaxed in r²SCAN, with rVV10 where that is named. The hybrids HSE06 and DD-RSH-CAM, in our DFT code, start mainly from those and from each other's, and r²SCAN's levels are set against HSE06's band edges, so the three aren't independent. Spin–orbit coupling is left out. Where an element has several sites, members may be on different ones. A value that isn't settled is left out, and the members' own records have further doubts. On 104 measured levels r²SCAN was 14% of the gap off on average, which passed our mark. It missed on 3d metals on a site and in Ge. On 105 measured levels HSE06 was 13% of the gap off on average, which passed our mark. It missed on 3d metals on a site, on interstitials and in Ge. On 98 measured levels DD-RSH-CAM was 16% of the gap off on average, which passed our mark. It missed on 3d metals on a site, on interstitials, in Ge, on single acceptors, on interstitial hydrogen and on 3d metals. The tests of the method as it's run here weren't blind: the calculation, and our rules for which values count, were refined after results on those cases had been seen, though nothing was fitted to them. In earlier blind tests against measurement, all three passed our mark on hydrogen and missed it on single donors, and r²SCAN passed it on 3d metals and missed it on single acceptors. A level in the gap is never negative, so the tally of signs says nothing here."], "members": [{"member": "Ta3N5 (Cmcm)", "note": "It is (+3/−1) in each method.", "r²SCAN": 1.3, "HSE06": 1.14, "DD-RSH-CAM": 1.08}, {"member": "Ta2O5 (C2/c)", "note": "It is (+3/−1) in each method.", "r²SCAN": 3.32, "HSE06": 3.1, "DD-RSH-CAM": 3.18}, {"member": "LiTaO3 (R3c)", "note": "It is (+3/−1) in r²SCAN and HSE06. It is (+2/−1) in DD-RSH-CAM.", "r²SCAN": 3.99, "HSE06": 3.81, "DD-RSH-CAM": 4.0}], "agreement": {"margin": 0.05, "all methods": {"on_each_member's_sign": {"agree": 3, "disagree": 0}, "on_each_pair's_order": {"agree": 3, "disagree": 0}}, "HSE06 against r²SCAN": {"on_each_member's_sign": {"agree": 3, "disagree": 0}, "on_each_pair's_order": {"agree": 3, "disagree": 0}, "mean_difference": -0.187, "mean_absolute_difference_as_percent_of_the_mean_size": 6.5, "mean_absolute_difference_in_changes_between_members_as_percent_of_their_mean_size": 2.2}, "DD-RSH-CAM against r²SCAN": {"on_each_member's_sign": {"agree": 3, "disagree": 0}, "on_each_pair's_order": {"agree": 3, "disagree": 0}, "mean_difference": -0.117, "mean_absolute_difference_as_percent_of_the_mean_size": 4.3, "mean_absolute_difference_in_changes_between_members_as_percent_of_their_mean_size": 8.6}}}, {"quantity": "the acceptor level, at which it turns negative, in eV above the valence-band top", "methods_and_checks": ["Each member is one guest atom in a supercell at one k-point, corrected for the cell's size, and usually by a larger cell in r²SCAN, which in narrow gaps has four. With VASP its structures were searched for in PBEsol and relaxed in r²SCAN, with rVV10 where that is named. The hybrids HSE06 and DD-RSH-CAM, in our DFT code, start mainly from those and from each other's, and r²SCAN's levels are set against HSE06's band edges, so the three aren't independent. Spin–orbit coupling is left out. Where an element has several sites, members may be on different ones. A value that isn't settled is left out, and the members' own records have further doubts. On 104 measured levels r²SCAN was 14% of the gap off on average, which passed our mark. It missed on 3d metals on a site and in Ge. On 105 measured levels HSE06 was 13% of the gap off on average, which passed our mark. It missed on 3d metals on a site, on interstitials and in Ge. On 98 measured levels DD-RSH-CAM was 16% of the gap off on average, which passed our mark. It missed on 3d metals on a site, on interstitials, in Ge, on single acceptors, on interstitial hydrogen and on 3d metals. The tests of the method as it's run here weren't blind: the calculation, and our rules for which values count, were refined after results on those cases had been seen, though nothing was fitted to them. In earlier blind tests against measurement, all three passed our mark on hydrogen and missed it on single donors, and r²SCAN passed it on 3d metals and missed it on single acceptors. A level in the gap is never negative, so the tally of signs says nothing here."], "members": [{"member": "Ta3N5 (Cmcm)", "note": "It is (+3/−1) in each method.", "r²SCAN": 0.97, "HSE06": 1.13, "DD-RSH-CAM": 1.23}, {"member": "Ta2O5 (C2/c)", "note": "It is (+3/−1) in each method.", "r²SCAN": 1.42, "HSE06": 1.65, "DD-RSH-CAM": 2.47}, {"member": "LiTaO3 (R3c)", "note": "It is (+3/−1) in r²SCAN and HSE06. It is (+2/−1) in DD-RSH-CAM.", "r²SCAN": 1.45, "HSE06": 1.61, "DD-RSH-CAM": 2.54}], "agreement": {"margin": 0.05, "all methods": {"on_each_member's_sign": {"agree": 3, "disagree": 0}, "on_each_pair's_order": {"agree": 2, "disagree": 0, "too_close_to_tell": 1}}, "HSE06 against r²SCAN": {"on_each_member's_sign": {"agree": 3, "disagree": 0}, "on_each_pair's_order": {"agree": 2, "disagree": 0, "too_close_to_tell": 1}, "mean_difference": 0.183, "mean_absolute_difference_as_percent_of_the_mean_size": 14.3, "mean_absolute_difference_in_changes_between_members_as_percent_of_their_mean_size": 14.6}, "DD-RSH-CAM against r²SCAN": {"on_each_member's_sign": {"agree": 3, "disagree": 0}, "on_each_pair's_order": {"agree": 2, "disagree": 0, "too_close_to_tell": 1}, "mean_difference": 0.8, "mean_absolute_difference_as_percent_of_the_mean_size": 62.5, "mean_absolute_difference_in_changes_between_members_as_percent_of_their_mean_size": 172.9}}}, {"quantity": "formation energy from the elements at 0 K, with the Fermi level in mid-gap, in eV", "methods_and_checks": ["The guest comes from its element at 0 K, and any atom that it replaces returns to its own, so no compound limits their chemical potentials. The Fermi level is in the middle of HSE06's gap, and each method has its own lowest charge there. The elements have r²SCAN's structures and magnetic orders in each method, but for weak moments and moves worth under 0.05 eV, and any change that r²SCAN found in a larger supercell is added in each. Unless it's noted otherwise, the r²SCAN and rev-vdW-DF2 values are VASP's, shifted by our DFT code's difference from it on single points in r²SCAN. The HSE06 value comes from the same code and supercells as its levels, with no dispersion forces. The rev-vdW-DF2 value comes from single points in VASP on r²SCAN's structures and spins, at each charge within 0.5 eV of the lowest in r²SCAN. HSE06's and rev-vdW-DF2's formation energies haven't been checked against measurements."], "members": [{"member": "Ta3N5 (Cmcm)", "note": "HSE06's value rests on elemental Ta, and a hybrid is poorly suited to a metal with partly filled d bands.", "r²SCAN": 2.99, "HSE06": 3.07, "rev-vdW-DF2": 2.54}, {"member": "Ta2O5 (C2/c)", "note": "HSE06's value rests on elemental Ta, and a hybrid is poorly suited to a metal with partly filled d bands.", "r²SCAN": 3.32, "HSE06": 3.33, "rev-vdW-DF2": 2.94}, {"member": "LiTaO3 (R3c)", "note": "HSE06's value rests on elemental Ta, and a hybrid is poorly suited to a metal with partly filled d bands.", "r²SCAN": 3.23, "HSE06": 3.22, "rev-vdW-DF2": 2.82}], "agreement": {"margin": 0.1, "all methods": {"on_each_member's_sign": {"agree": 3, "disagree": 0}, "on_each_pair's_order": {"agree": 2, "disagree": 0, "too_close_to_tell": 1}}, "HSE06 against r²SCAN": {"on_each_member's_sign": {"agree": 3, "disagree": 0}, "on_each_pair's_order": {"agree": 2, "disagree": 0, "too_close_to_tell": 1}, "mean_difference": 0.0267, "mean_absolute_difference_as_percent_of_the_mean_size": 1.0, "mean_absolute_difference_in_changes_between_members_as_percent_of_their_mean_size": 27.3}, "rev-vdW-DF2 against r²SCAN": {"on_each_member's_sign": {"agree": 3, "disagree": 0}, "on_each_pair's_order": {"agree": 2, "disagree": 0, "too_close_to_tell": 1}, "mean_difference": -0.413, "mean_absolute_difference_as_percent_of_the_mean_size": 13.0, "mean_absolute_difference_in_changes_between_members_as_percent_of_their_mean_size": 21.2}}}]}